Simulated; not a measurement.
{"material": "amorphous SiO₂/largely crystalline HfO₂ with an oxide layer of 75% Ca and 25% V", "family": "dipole layers between amorphous silica and largely crystalline hafnia", "design": {"dopant": "Ca", "codopant": "V", "share": 25}, "added_cations_1e14_per_cm2": {"Ca": 5.44, "V": 1.81}, "method": "Learned potentials made this structure. NEP89 quenched the two films, and PET-MAD relaxed them, and then, with every mass set to 25 u, melted the middle of the stack at 5000 K, held it at 3200 K for 4.5 ps, cooled it to 1400 K in 9 ps and then to 100 K, and relaxed it. r²SCAN at 500 eV (PAW, Γ point, dipole correction) then relaxed it for up to 12 steps, towards 0.12 eV/Å. Atoms tagged 0 stayed where the potentials put them, and those tagged 2 moved as one body. The undoped stacks' and crystalline oxides' values were calculated beforehand in the DFT code, with the same PAW files. A threshold shift is the vacuum step of a blank, which is the same stack with a layer of HfO₂, less this stack's.", "check_against_measurements": "This method missed its check: for six elements, differences between mean shifts were 0.32 V off, where 0.25 was allowed and predicting no change gives 0.44. That supports a large change's direction, and not its size. The other quantities are unchecked. No measured shift was compared for Ca. No measured shift was compared for V.", "limits": "There is no silicon channel, gate metal or fixed charge, and the layer was put at the interface by hand. The potentials have no explicit long-range electrostatics. PET-MAD's energies favour large dipoles more than r²SCAN's do, so it probably exaggerates differences between layers. The slab's free faces can set its gap. The melt's height is fixed by an assumed volume for each oxide, which the added thickness mostly repeats.", "note": "This is one small glass. Its step scatters from glass to glass by 0.6 to 1.2 V, depending on the layer, so only the mean of many is a prediction. A state's shares are as the DFT code divides it among the atoms, and another division would give other shares.", "zero_of_the_shifts": "The blank only adds HfO₂ to HfO₂, which should shift nothing, yet its vacuum step lies 0.26 ± 0.05 V from that of the stack with no layer, for an unknown cause. So the zero of these shifts is unsure by about that much, and those from the blank were mostly more negative than the measured ones.", "threshold_shift_of_all_cells_V": {"mean": -0.585, "standard_error": 0.078, "cells": 127, "mean_from_the_stack_with_no_layer": -0.326}, "r2SCAN": {"vacuum_step_hafnia_less_silica_eV": -1.226, "slab_gap_eV": 2.364, "highest_filled_state_shares": {"Si": 0.05, "O": 0.94, "Hf": 0.0, "V": 0.0, "Ca": 0.01}, "lowest_empty_state_shares": {"Si": 0.0, "O": 0.28, "Hf": 0.03, "V": 0.67, "Ca": 0.01}, "threshold_shift_V": -0.247, "largest_force_left_eV_per_angstrom": 0.078, "dopants": {"Ca": {"effective_coordination_number": 4.97, "oxygen_bond_angstrom": 2.396, "share_of_its_oxygens_on_Si": 0.48, "share_of_its_oxygens_on_Hf": 0.59}, "V": {"effective_coordination_number": 3.85, "oxygen_bond_angstrom": 1.707, "share_of_its_oxygens_on_Si": 0.12, "share_of_its_oxygens_on_Hf": 0.5}}, "Si_O_Si_bridges": 43, "oxygens_on_one_Si": 10, "O_O_bonds": 0}, "structure_from_the_learned_potentials": {"cell_angstrom": [10.5, 10.5, 29.0], "elements": "Si Si O O O O O Si O O Si O O O Si O O O Si O O Si Si O O O O Si O O O O Si O Si O Si O Si O O O O O Si O Si Si Si O O Si Si O O O O O O Si O O O O O Si O Si Si O Si O O O O Hf O Hf Hf Hf O O O O O O Hf Hf Hf O O O Hf Hf Hf O O O O O Hf O O O O Hf Hf O O Hf O Hf O O O Hf Hf O O O Hf Hf O O Hf O Hf Hf O Hf O Hf O O O O O O O O O O O O V O O Ca O Ca V Ca O O O Ca O O Ca Ca O O O", "tags": "0001110101000000110010010001101100011110110111111000000001011011000101102221221221121121121221121121222211112222121212121211112221221111111122221111111111111111111", "positions_angstrom": [[7.484, 8.54, 6.257], [7.099, 0.85, 6.246], [1.597, 6.34, 5.915], [6.995, 10.104, 14.03], [6.814, 2.451, 11.206], [7.614, 10.292, 11.426], [4.735, 9.194, 8.924], [1.958, 8.064, 11.541], [6.748, 2.186, 5.379], [0.845, 1.088, 11.333], [2.865, 2.581, 6.382], [6.34, 3.605, 7.49], [8.898, 7.745, 6.304], [1.711, 3.65, 5.945], [1.023, 4.974, 6.556], [5.766, 0.5, 7.145], [2.889, 4.336, 12.994], [8.02, 4.677, 12.178], [5.43, 6.338, 6.021], [4.28, 2.982, 5.742], [5.019, 0.573, 11.655], [6.027, 9.98, 8.396], [9.657, 0.68, 8.076], [9.732, 3.079, 11.242], [5.428, 6.012, 7.636], [2.886, 7.628, 7.872], [1.308, 4.886, 8.158], [4.452, 4.12, 13.457], [0.617, 7.674, 10.757], [9.919, 5.189, 6.365], [6.496, 0.59, 9.435], [0.256, 5.064, 12.694], [6.574, 5.019, 8.273], [10.076, 2.051, 8.87], [5.82, 3.424, 5.949], [1.607, 3.121, 10.087], [6.456, 0.862, 11.018], [2.39, 0.928, 14.247], [1.747, 5.499, 13.236], [6.456, 7.503, 5.591], [9.79, 9.528, 12.194], [8.655, 7.988, 10.357], [7.07, 8.876, 7.805], [9.656, 5.538, 10.355], [6.746, 4.064, 11.331], [6.647, 4.758, 9.872], [9.578, 4.616, 11.661], [3.728, 1.644, 14.846], [8.925, 9.553, 10.809], [3.097, 2.569, 7.982], [2.08, 8.963, 5.786], [1.762, 10.338, 6.616], [2.645, 7.499, 6.267], [8.332, 1.097, 7.266], [2.472, 10.2, 8.06], [7.482, 9.965, 5.446], [10.321, 6.966, 8.315], [2.887, 8.583, 10.338], [4.007, 6.961, 5.578], [9.926, 7.051, 9.899], [9.652, 7.289, 15.719], [2.395, 1.121, 5.861], [9.457, 10.179, 9.377], [3.716, 4.339, 9.748], [0.201, 0.15, 6.946], [9.241, 6.435, 7.194], [7.943, 5.784, 7.885], [0.279, 2.234, 10.35], [3.154, 8.936, 8.794], [2.068, 9.231, 12.647], [2.472, 3.892, 8.902], [5.884, 4.93, 5.293], [5.504, 4.285, 21.69], [5.506, 7.786, 21.684], [8.031, 0.792, 21.885], [0.327, 5.828, 16.363], [8.028, 7.79, 21.882], [4.247, 0.786, 23.268], [7.6, 9.578, 18.393], [9.497, 4.288, 23.28], [2.777, 7.782, 21.875], [9.765, 5.505, 18.226], [6.933, 6.14, 19.974], [0.257, 0.798, 21.686], [7.411, 2.496, 14.455], [1.582, 6.026, 20.01], [4.249, 4.284, 23.273], [10.208, 9.045, 16.681], [1.832, 7.888, 19.247], [5.537, 2.538, 23.648], [5.391, 4.411, 12.175], [0.253, 4.286, 21.697], [9.497, 7.789, 23.269], [6.94, 0.742, 15.535], [0.28, 0.887, 19.526], [3.098, 2.532, 23.702], [1.541, 2.492, 19.991], [4.914, 4.853, 14.794], [0.289, 9.54, 23.631], [6.752, 2.494, 20.081], [1.666, 9.536, 22.163], [0.255, 7.784, 21.686], [2.781, 0.789, 21.877], [3.098, 9.534, 23.689], [3.234, 2.596, 16.022], [5.642, 4.289, 19.576], [7.934, 2.336, 18.468], [3.637, 8.6, 19.122], [8.348, 6.044, 23.701], [9.501, 0.79, 23.271], [5.508, 0.796, 21.688], [1.661, 2.536, 22.176], [1.275, 9.627, 20.042], [5.537, 9.537, 23.635], [9.78, 2.805, 19.025], [6.913, 6.038, 22.173], [0.746, 0.14, 13.179], [8.029, 4.289, 21.894], [4.881, 0.572, 15.266], [3.099, 6.039, 23.699], [5.294, 7.635, 19.571], [6.916, 9.54, 22.172], [8.798, 1.973, 16.5], [4.479, 5.853, 19.041], [7.906, 6.3, 18.105], [9.062, 8.18, 18.331], [4.246, 7.783, 23.263], [1.661, 6.033, 22.176], [8.35, 9.539, 23.7], [0.646, 4.292, 19.337], [0.288, 6.04, 23.647], [6.913, 2.54, 22.178], [6.588, 0.863, 17.712], [9.631, 4.358, 15.475], [6.404, 9.498, 20.024], [0.628, 0.217, 17.63], [1.452, 4.349, 17.506], [5.99, 7.551, 14.081], [6.487, 7.885, 18.006], [1.174, 7.622, 17.394], [8.349, 2.538, 23.707], [5.537, 6.037, 23.64], [0.289, 2.536, 23.65], [2.778, 4.285, 21.891], [8.997, 2.836, 15.009], [4.478, 6.918, 16.312], [1.64, 5.736, 14.827], [3.627, 2.489, 11.149], [7.186, 4.237, 18.169], [4.909, 9.567, 13.377], [5.682, 6.447, 15.332], [4.909, 0.979, 19.481], [10.219, 1.971, 14.196], [8.23, 9.775, 16.384], [0.023, 9.765, 14.858], [3.675, 4.536, 17.066], [7.12, 6.101, 16.226], [4.431, 3.078, 18.732], [8.463, 8.505, 14.056], [1.121, 1.937, 16.214], [2.365, 6.727, 12.374], [4.438, 2.507, 13.619], [8.822, 0.489, 19.218]]}, "structure_after_r2SCAN": {"cell_angstrom": [10.5, 10.5, 29.0], "elements": "Si Si O O O O O Si O O Si O O O Si O O O Si O O Si Si O O O O Si O O O O Si O Si O Si O Si O O O O O Si O Si Si Si O O Si Si O O O O O O Si O O O O O Si O Si Si O Si O O O O Hf O Hf Hf Hf O O O O O O Hf Hf Hf O O O Hf Hf Hf O O O O O Hf O O O O Hf Hf O O Hf O Hf O O O Hf Hf O O O Hf Hf O O Hf O Hf Hf O Hf O Hf O O O O O O O O O O O O V O O Ca O Ca V Ca O O O Ca O O Ca Ca O O O", "tags": "0001110101000000110010010001101100011110110111111000000001011011000101102221221221121121121221121121222211112222121212121211112221221111111122221111111111111111111", "positions_angstrom": [[7.484, 8.54, 6.257], [7.099, 0.85, 6.246], [1.597, 6.34, 5.915], [6.602, 10.336, 13.883], [6.768, 2.414, 11.226], [7.484, 10.184, 11.41], [4.735, 9.194, 8.924], [1.872, 8.146, 11.536], [6.748, 2.186, 5.379], [0.814, 1.112, 11.261], [2.865, 2.581, 6.382], [6.34, 3.605, 7.49], [8.898, 7.745, 6.304], [1.711, 3.65, 5.945], [1.023, 4.974, 6.556], [5.766, 0.5, 7.145], [2.764, 4.454, 12.934], [7.97, 4.648, 12.177], [5.43, 6.338, 6.021], [4.28, 2.982, 5.742], [4.894, 0.594, 11.56], [6.027, 9.98, 8.396], [9.657, 0.68, 8.076], [9.723, 3.118, 11.211], [5.428, 6.012, 7.636], [2.886, 7.628, 7.872], [1.308, 4.886, 8.158], [4.322, 4.2, 13.368], [0.552, 7.701, 10.75], [9.919, 5.189, 6.365], [6.5, 0.596, 9.428], [0.166, 5.156, 12.658], [6.574, 5.019, 8.273], [10.076, 2.051, 8.87], [5.82, 3.424, 5.949], [1.606, 3.163, 10.072], [6.376, 0.829, 11.017], [2.116, 1.113, 14.155], [1.633, 5.604, 13.227], [6.456, 7.503, 5.591], [9.71, 9.571, 12.094], [8.585, 7.973, 10.299], [7.07, 8.876, 7.805], [9.587, 5.55, 10.322], [6.697, 4.034, 11.322], [6.645, 4.728, 9.864], [9.518, 4.643, 11.633], [3.434, 1.821, 14.775], [8.83, 9.536, 10.737], [3.097, 2.569, 7.982], [2.08, 8.963, 5.786], [1.762, 10.338, 6.616], [2.645, 7.499, 6.267], [8.332, 1.097, 7.266], [2.472, 10.2, 8.06], [7.482, 9.965, 5.446], [10.321, 6.966, 8.315], [2.825, 8.645, 10.342], [4.007, 6.961, 5.578], [9.88, 7.059, 9.881], [9.353, 7.584, 15.458], [2.395, 1.121, 5.861], [9.397, 10.172, 9.342], [3.73, 4.37, 9.709], [0.201, 0.15, 6.946], [9.241, 6.435, 7.194], [7.943, 5.784, 7.885], [0.275, 2.288, 10.32], [3.154, 8.936, 8.794], [1.949, 9.331, 12.635], [2.481, 3.911, 8.885], [5.884, 4.93, 5.293], [4.961, 4.605, 21.464], [4.963, 8.106, 21.457], [7.488, 1.112, 21.658], [-0.082, 6.096, 16.173], [7.485, 8.11, 21.655], [3.704, 1.105, 23.041], [7.169, 9.878, 18.187], [8.954, 4.608, 23.053], [2.234, 8.102, 21.648], [9.328, 5.798, 17.985], [6.426, 6.454, 19.768], [-0.286, 1.118, 21.46], [7.067, 2.713, 14.219], [1.09, 6.325, 19.799], [3.706, 4.603, 23.047], [9.824, 9.325, 16.516], [1.384, 8.195, 19.091], [4.994, 2.857, 23.421], [5.315, 4.406, 12.111], [-0.29, 4.606, 21.47], [8.954, 8.109, 23.042], [6.588, 1.008, 15.352], [-0.206, 1.2, 19.314], [2.555, 2.851, 23.476], [1.06, 2.795, 19.774], [4.757, 4.999, 14.679], [-0.254, 9.86, 23.404], [6.244, 2.816, 19.849], [1.122, 9.856, 21.937], [-0.288, 8.104, 21.459], [2.238, 1.109, 21.651], [2.555, 9.853, 23.462], [2.913, 2.868, 15.847], [5.131, 4.607, 19.338], [7.461, 2.657, 18.262], [3.174, 8.936, 18.92], [7.804, 6.364, 23.475], [8.958, 1.11, 23.045], [4.965, 1.116, 21.462], [1.118, 2.856, 21.95], [0.77, 9.934, 19.821], [4.994, 9.857, 23.409], [9.296, 3.12, 18.829], [6.37, 6.358, 21.946], [0.592, 0.241, 13.096], [7.486, 4.609, 21.667], [4.526, 0.722, 15.243], [2.556, 6.358, 23.473], [4.831, 7.96, 19.335], [6.373, 9.86, 21.945], [8.379, 2.288, 16.312], [4.004, 6.19, 18.744], [7.464, 6.603, 17.936], [8.629, 8.463, 18.133], [3.703, 8.103, 23.036], [1.118, 6.353, 21.949], [7.807, 9.859, 23.473], [0.184, 4.586, 19.127], [-0.255, 6.36, 23.421], [6.37, 2.86, 21.952], [6.17, 1.162, 17.501], [9.26, 4.64, 15.245], [5.924, 9.81, 19.79], [0.194, 0.541, 17.426], [1.017, 4.58, 17.314], [5.787, 7.685, 13.727], [6.052, 8.187, 17.788], [0.764, 7.899, 17.236], [7.806, 2.858, 23.48], [4.994, 6.357, 23.413], [-0.254, 2.855, 23.424], [2.235, 4.605, 21.664], [8.639, 3.099, 14.796], [4.188, 7.267, 15.893], [1.46, 5.842, 14.816], [3.622, 2.508, 11.083], [6.704, 4.558, 17.952], [4.539, 9.668, 13.325], [5.438, 6.681, 15.04], [4.434, 1.283, 19.234], [9.892, 2.21, 14.075], [7.865, 10.073, 16.203], [-0.314, 10.027, 14.711], [3.222, 4.907, 16.775], [6.843, 6.456, 16.01], [3.94, 3.401, 18.489], [8.141, 8.785, 13.824], [0.77, 2.312, 16.093], [2.283, 6.846, 12.413], [4.247, 2.588, 13.543], [8.346, 0.801, 19.031]]}, "run_times": ["melt and quench of 2 cells with the learned potential PET-MAD, 64 runs (163 atoms): 2,409 to 5,309 s each on 4 vCPUs (AMD EPYC, Intel Xeon).", "r²SCAN relaxation, 127 runs (163 atoms): 123 to 1,104 s each on 16 vCPUs (AMD EPYC, Intel Xeon).", "HSE06 single point, 4 runs (163 atoms): 705 to 958 s each on 16 vCPUs (AMD EPYC, Intel Xeon)."]}